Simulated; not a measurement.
{"formula": "La2MgZn", "space_group": "P4/mmm", "property": "relaxed structure and formation energy", "method": {"name": "r²SCAN", "program": "dft", "known_error": "On alloys and other crystals with few anions or none in our tests, it missed measured formation enthalpies by 0.05 eV per atom and volumes by 1.5% on average. Its competing phases and elements may have used any of our builds. Put on one zero, their energies agreed within 0.13 meV per atom in nine of ten, but about one magnetic run in fifty ended in another state."}, "notes": ["A learned potential took the relaxation's first steps, and DFT finished it. No distortion of lower symmetry was looked for, except any that an order of spins or orbitals brings, so the crystal may be unstable against one.", "The hull is built from a list of measured and predicted phases of these elements, in the same method. Most of those were relaxed by a learned potential and then loosely by DFT, which in a few left the potential's cell as it was.", "The states at the Fermi level are averaged over about 0.1 eV.", "The formation energy is relative to double hcp La, hcp Mg and hcp Zn.", "Our list of phases has no other structure of this formula, so none was compared."], "structure": {"cell": {"a": 3.834, "c": 7.85}, "sites": [["La", "2g", 0, 0, 0.2774], ["Mg", "1c", 0.5, 0.5, 0], ["Zn", "1d", 0.5, 0.5, 0.5]], "relaxed_in": "r²SCAN", "before_relaxation": {"source": "a calculated one from the Alexandria database", "space_group": "P4/mmm", "cell": {"a": 3.84, "c": 7.808}, "sites": [["La", "2g", 0, 0, 0.2738], ["Mg", "1c", 0.5, 0.5, 0], ["Zn", "1d", 0.5, 0.5, 0.5]]}}, "values": {"formation_energy_eV_per_atom": -0.231, "energy_above_hull_meV_per_atom": 0, "cohesive_energy_eV_per_atom": 2.99, "band_gap_eV": 0.0, "states_at_fermi_level_per_eV_per_atom": 0.84, "unenhanced_sommerfeld_coefficient_mJ_per_K2_per_mol_of_atoms": 1.98, "density_g_per_cm3": 5.29, "volume_Å3_per_atom": 28.85, "magnetic_order": "none", "dimensions_of_bonding": 3, "is_polar": false, "nearest_neighbours_Å": {"La–Zn": 3.23, "La–Mg": 3.48}, "neighbours": {"La": "4 Zn at 3.23 Å, 4 Mg at 3.48 Å and 5 La (1 at 3.50 and 4 at 3.83 Å)", "Mg": "8 La at 3.48 Å", "Zn": "8 La at 3.23 Å [cube]"}, "shortest_distances_of_other_pairs_Å": {"Mg–Mg": 3.83, "Zn–Zn": 3.83, "Mg–Zn": 3.93}, "lowest_mixture_of_other_formulas": [{"formula": "La2Zn", "space_group": "I4/mmm", "share_of_atoms": 0.5, "formation_energy_eV_per_atom": -0.242, "structure_is_by_analogy": true}, {"formula": "LaMg2", "space_group": "Fd-3m", "share_of_atoms": 0.25, "formation_energy_eV_per_atom": -0.15, "structure_is_from": "the Materials Project"}, {"formula": "LaMgZn", "space_group": "P-62m", "share_of_atoms": 0.25, "formation_energy_eV_per_atom": -0.284, "structure_is_by_analogy": true}], "energy_above_that_mixture_meV_per_atom": -2}, "notes_on_the_results": {"notes": ["The relaxed crystal is itself among the listed phases, one from Alexandria.", "No lower state came from starting with parallel or opposed spins."]}, "run_times": {"relaxation_and_ground_state": ["The learned potential PET-MAD, first guess at the structure, which DFT may not use (4 atoms): 12 s on 4 vCPUs (AMD EPYC).", "r²SCAN single point, 12 runs: from 5 s (4 atoms, 392 k-points, light settings) to 16 s (8 atoms, 196 k-points, spin-polarised, light settings) on 4 vCPUs (AMD EPYC), summing to 2.0 min.", "r²SCAN relaxation (4 atoms, 384 k-points, 5 steps): 12 s on 4 vCPUs (AMD EPYC).", "r²SCAN relaxation (4 atoms, 1,728 k-points, 4 steps): 11 s on 16 vCPUs (AMD EPYC).", "r²SCAN single point with band energies (4 atoms, 384 k-points, bands at 175 k-points): 9 s on 4 vCPUs (AMD EPYC).", "Together these used 13 vCPU-minutes."]}}